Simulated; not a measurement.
{"material": "amorphous SiO₂/largely crystalline HfO₂ with an oxide layer of 75% W and 25% Na", "family": "dipole layers between amorphous silica and largely crystalline hafnia", "design": {"dopant": "W", "codopant": "Na", "share": 25}, "added_cations_1e14_per_cm2": {"Na": 1.81, "W": 5.44}, "method": "Learned potentials made this structure. NEP89 quenched the two films, and PET-MAD relaxed them, and then, with every mass set to 25 u, melted the middle of the stack at 5000 K, held it at 3200 K for 4.5 ps, cooled it to 1400 K in 9 ps and then to 100 K, and relaxed it. r²SCAN at 500 eV (PAW, Γ point, dipole correction) then relaxed it for up to 12 steps, towards 0.12 eV/Å. Atoms tagged 0 stayed where the potentials put them, and those tagged 2 moved as one body. The undoped stacks' and crystalline oxides' values were calculated beforehand in the DFT code, with the same PAW files. A threshold shift is the vacuum step of a blank, which is the same stack with a layer of HfO₂, less this stack's.", "check_against_measurements": "This method missed its check: for six elements, differences between mean shifts were 0.32 V off, where 0.25 was allowed and predicting no change gives 0.44. That supports a large change's direction, and not its size. The other quantities are unchecked. No measured shift was compared for Na. No measured shift was compared for W.", "limits": "There is no silicon channel, gate metal or fixed charge, and the layer was put at the interface by hand. The potentials have no explicit long-range electrostatics. PET-MAD's energies favour large dipoles more than r²SCAN's do, so it probably exaggerates differences between layers. The slab's free faces can set its gap. The melt's height is fixed by an assumed volume for each oxide, which the added thickness mostly repeats.", "note": "This is one small glass. Its step scatters from glass to glass by 0.6 to 1.2 V, depending on the layer, so only the mean of many is a prediction. A state's shares are as the DFT code divides it among the atoms, and another division would give other shares.", "zero_of_the_shifts": "The blank only adds HfO₂ to HfO₂, which should shift nothing, yet its vacuum step lies 0.26 ± 0.05 V from that of the stack with no layer, for an unknown cause. So the zero of these shifts is unsure by about that much, and those from the blank were mostly more negative than the measured ones.", "threshold_shift_of_all_cells_V": {"mean": -0.614, "standard_error": 0.08, "cells": 126, "mean_from_the_stack_with_no_layer": -0.355}, "r2SCAN": {"vacuum_step_hafnia_less_silica_eV": -0.575, "slab_gap_eV": 2.945, "highest_filled_state_shares": {"O": 0.94, "Si": 0.0, "Hf": 0.05, "W": 0.01, "Na": 0.0}, "lowest_empty_state_shares": {"O": 0.39, "Si": 0.0, "Hf": 0.04, "W": 0.57, "Na": 0.0}, "threshold_shift_V": -0.79, "largest_force_left_eV_per_angstrom": 0.198, "dopants": {"Na": {"effective_coordination_number": 5.33, "oxygen_bond_angstrom": 2.468, "share_of_its_oxygens_on_Si": 0.2, "share_of_its_oxygens_on_Hf": 0.5}, "W": {"effective_coordination_number": 4.79, "oxygen_bond_angstrom": 1.86, "share_of_its_oxygens_on_Si": 0.04, "share_of_its_oxygens_on_Hf": 0.68}}, "Si_O_Si_bridges": 47, "oxygens_on_one_Si": 2, "O_O_bonds": 0}, "structure_from_the_learned_potentials": {"cell_angstrom": [10.5, 10.5, 30.0], "elements": "O O O O O Si Si O Si Si Si Si O O O O O O Si O O O Si O Si Si O Si Si O O O O O O Si O O O O Si O O O O Si Si Si O O O Si Si Si O O O O O O O Si O O O Si O O Si Si O O Hf O O O Hf Hf O O O O Hf O O Hf O O Hf O Hf O O O Hf O O O O O Hf Hf O O O O O O O Hf O O O O O O O Hf Hf Hf Hf O O O O O Hf O O Hf Hf O O Hf Hf O O Hf Hf O Hf Hf O O O O W O Na O W W O O W O W O O O O W O O O O O O Na O O", "tags": "000111011101001011000011101100111010001100010100101011000010011110001111122112112121112111222211122221122222211211121122211122222212112112111221111111111111111111111111111", "positions_angstrom": [[0.65, 7.372, 8.651], [7.923, 1.244, 8.879], [8.606, 9.774, 5.866], [2.16, 3.129, 13.12], [2.608, 9.946, 11.273], [7.972, 6.564, 10.005], [7.054, 9.508, 6.309], [6.755, 6.591, 11.081], [8.278, 2.787, 9.198], [5.693, 5.524, 11.663], [3.577, 5.791, 7.241], [3.188, 9.69, 12.773], [9.646, 9.429, 8.174], [1.666, 3.479, 5.314], [8.908, 7.858, 10.15], [0.365, 2.667, 7.413], [0.325, 4.607, 12.097], [2.656, 6.298, 11.137], [6.63, 6.561, 7.044], [2.725, 1.775, 6.936], [2.504, 6.864, 6.642], [7.392, 6.573, 8.489], [2.454, 2.544, 11.639], [1.245, 1.524, 11.273], [7.109, 3.041, 11.87], [6.426, 0.661, 8.617], [5.597, 0.474, 10.017], [9.576, 4.074, 11.236], [10.016, 9.482, 6.606], [9.395, 3.806, 5.542], [9.692, 3.005, 9.991], [8.908, 5.335, 10.468], [4.769, 10.137, 12.537], [0.58, 0.2, 6.423], [6.469, 1.61, 12.241], [1.262, 1.297, 7.426], [8.175, 3.65, 7.855], [7.003, 2.709, 5.615], [7.083, 3.22, 10.239], [4.777, 4.988, 10.441], [0.353, 3.848, 6.266], [1.536, 0.612, 8.854], [5.041, 6.431, 7.333], [3.923, 1.88, 11.569], [3.737, 4.37, 6.496], [3.19, 6.587, 12.629], [5.783, 1.675, 5.925], [3.136, 2.977, 5.931], [8.636, 3.301, 12.323], [4.432, 2.27, 5.198], [2.562, 10.16, 14.191], [7.929, 3.869, 6.268], [3.186, 5.095, 10.18], [1.405, 0.152, 10.419], [6.676, 9.743, 7.882], [6.801, 7.912, 6.139], [5.627, 1.62, 7.559], [6.175, 0.134, 5.483], [4.782, 6.287, 12.762], [0.434, 5.36, 6.883], [0.163, 8.031, 6.189], [10.16, 8.488, 9.367], [0.301, 9.483, 10.468], [6.261, 4.265, 12.477], [3.164, 8.108, 13.04], [0.928, 6.899, 7.095], [2.892, 5.455, 8.673], [7.207, 5.324, 6.158], [5.196, 0.879, 11.545], [1.233, 4.425, 13.442], [2.45, 3.713, 10.523], [2.295, 5.698, 13.633], [3.124, 2.833, 19.633], [1.479, 0.186, 22.79], [10.223, 8.291, 24.8], [3.413, 4.017, 21.187], [6.61, 2.558, 19.438], [3.226, 1.602, 23.273], [8.243, 2.655, 15.296], [1.246, 8.727, 17.67], [6.728, 0.232, 24.744], [1.711, 1.461, 19.108], [10.224, 6.851, 23.276], [5.091, 9.438, 18.679], [9.385, 7.936, 16.71], [6.729, 7.885, 19.305], [4.975, 7.965, 22.986], [10.248, 1.427, 21.202], [1.374, 10.442, 20.66], [8.407, 0.144, 16.541], [4.976, 9.438, 24.375], [8.487, 5.437, 22.79], [3.226, 0.233, 24.746], [8.472, 7.963, 22.988], [8.379, 5.261, 20.653], [3.193, 1.322, 21.192], [6.684, 9.36, 20.704], [6.722, 8.291, 24.802], [4.975, 2.717, 22.983], [6.727, 5.482, 24.745], [4.976, 4.188, 24.373], [1.696, 5.498, 20.615], [10.336, 0.231, 19.202], [10.228, 5.482, 24.75], [3.226, 5.483, 24.748], [3.226, 8.293, 24.8], [8.487, 0.185, 22.79], [1.478, 5.435, 22.791], [10.228, 0.231, 24.748], [10.2, 7.508, 18.714], [8.542, 8.833, 19.076], [8.476, 2.714, 22.988], [4.763, 1.451, 19.221], [0.228, 5.92, 17.522], [5.706, 5.362, 16.606], [1.475, 7.964, 22.989], [10.36, 9.148, 21.021], [1.478, 5.856, 16.071], [3.224, 6.853, 23.275], [6.723, 6.852, 23.276], [1.476, 9.438, 24.375], [3.329, 9.594, 16.907], [4.85, 6.702, 18.975], [10.049, 2.423, 17.518], [4.98, 0.19, 22.789], [10.228, 3.041, 24.797], [8.476, 9.437, 24.375], [6.724, 3.042, 24.799], [1.479, 2.714, 22.986], [1.478, 4.187, 24.375], [8.706, 10.254, 20.557], [3.228, 3.042, 24.799], [8.271, 6.376, 18.986], [3.154, 8.218, 18.579], [6.725, 1.604, 23.274], [9.153, 3.584, 19.943], [6.534, 1.392, 21.122], [8.479, 4.187, 24.374], [4.926, 0.016, 20.668], [6.658, 6.65, 21.055], [4.881, 5.345, 20.669], [10.227, 1.601, 23.273], [4.977, 5.438, 22.789], [3.088, 9.405, 20.27], [2.789, 4.907, 18.926], [6.61, 4.132, 20.706], [4.951, 0.355, 17.176], [4.94, 3.927, 18.802], [8.097, 5.479, 16.83], [1.269, 7.768, 15.211], [7.964, 8.886, 16.239], [4.214, 5.222, 17.475], [6.726, 7.969, 17.174], [8.345, 1.392, 19.238], [8.294, 2.062, 16.886], [3.33, 6.608, 21.222], [1.708, 9.401, 15.867], [0.497, 4.556, 14.849], [3.055, 4.455, 16.316], [6.496, 1.406, 17.482], [1.594, 7.211, 19.487], [10.339, 2.189, 19.37], [10.215, 6.218, 20.889], [7.772, 8.509, 14.56], [3.882, 1.589, 16.638], [1.066, 3.536, 20.008], [7.624, 3.507, 17.794], [3.205, 6.814, 17.004], [5.654, 8.477, 13.966], [0.447, 0.028, 15.793], [5.736, 10.089, 15.791]]}, "structure_after_r2SCAN": {"cell_angstrom": [10.5, 10.5, 30.0], "elements": "O O O O O Si Si O Si Si Si Si O O O O O O Si O O O Si O Si Si O Si Si O O O O O O Si O O O O Si O O O O Si Si Si O O O Si Si Si O O O O O O O Si O O O Si O O Si Si O O Hf O O O Hf Hf O O O O Hf O O Hf O O Hf O Hf O O O Hf O O O O O Hf Hf O O O O O O O Hf O O O O O O O Hf Hf Hf Hf O O O O O Hf O O Hf Hf O O Hf Hf O O Hf Hf O Hf Hf O O O O W O Na O W W O O W O W O O O O W O O O O O O Na O O", "tags": "000111011101001011000011101100111010001100010100101011000010011110001111122112112121112111222211122221122222211211121122211122222212112112111221111111111111111111111111111", "positions_angstrom": [[0.65, 7.372, 8.651], [7.923, 1.244, 8.879], [8.606, 9.774, 5.866], [2.104, 3.244, 13.116], [2.769, 9.904, 11.07], [7.981, 6.594, 9.994], [7.054, 9.508, 6.309], [6.783, 6.608, 11.086], [8.287, 2.782, 9.188], [5.727, 5.528, 11.649], [3.577, 5.791, 7.241], [3.316, 9.725, 12.596], [9.646, 9.429, 8.174], [1.666, 3.479, 5.314], [8.919, 7.884, 10.153], [0.365, 2.667, 7.413], [0.413, 4.698, 11.87], [2.728, 6.35, 11.048], [6.63, 6.561, 7.044], [2.725, 1.775, 6.936], [2.504, 6.864, 6.642], [7.392, 6.573, 8.489], [2.509, 2.556, 11.7], [1.352, 1.48, 11.311], [7.208, 3.08, 11.888], [6.426, 0.661, 8.617], [5.607, 0.549, 10.017], [9.636, 4.111, 11.109], [10.016, 9.482, 6.606], [9.395, 3.806, 5.542], [9.735, 3.001, 9.909], [8.921, 5.345, 10.352], [4.892, 10.124, 12.462], [0.58, 0.2, 6.423], [6.572, 1.646, 12.255], [1.262, 1.297, 7.426], [8.175, 3.65, 7.855], [7.003, 2.709, 5.615], [7.129, 3.234, 10.251], [4.836, 4.989, 10.409], [0.353, 3.848, 6.266], [1.536, 0.612, 8.854], [5.041, 6.431, 7.333], [3.993, 1.914, 11.706], [3.737, 4.37, 6.496], [3.208, 6.655, 12.545], [5.783, 1.675, 5.925], [3.136, 2.977, 5.931], [8.754, 3.35, 12.245], [4.432, 2.27, 5.198], [2.527, 10.377, 13.834], [7.929, 3.869, 6.268], [3.241, 5.083, 10.164], [1.478, 0.138, 10.404], [6.676, 9.743, 7.882], [6.801, 7.912, 6.139], [5.627, 1.62, 7.559], [6.175, 0.134, 5.483], [4.76, 6.233, 12.745], [0.434, 5.36, 6.883], [0.163, 8.031, 6.189], [10.18, 8.501, 9.376], [0.361, 9.476, 10.472], [6.342, 4.302, 12.469], [3.262, 8.167, 13.006], [0.928, 6.899, 7.095], [2.892, 5.455, 8.673], [7.207, 5.324, 6.158], [5.287, 0.93, 11.573], [1.167, 4.56, 13.306], [2.547, 3.687, 10.537], [2.199, 5.86, 13.508], [2.794, 3.393, 19.077], [1.152, 0.76, 22.178], [9.897, 8.865, 24.188], [3.102, 4.542, 20.653], [6.257, 3.124, 18.786], [2.9, 2.176, 22.662], [7.822, 3.281, 14.708], [1.016, 9.346, 17.188], [6.401, 0.806, 24.133], [1.402, 2.019, 18.515], [9.898, 7.425, 22.665], [4.835, 9.859, 18.23], [9.154, 8.66, 16.263], [6.406, 8.464, 18.759], [4.648, 8.539, 22.375], [9.952, 1.984, 20.588], [1.036, 11.015, 20.02], [8.165, 0.801, 15.911], [4.649, 10.012, 23.763], [8.16, 6.011, 22.179], [2.899, 0.807, 24.135], [8.146, 8.537, 22.377], [8.061, 5.835, 20.074], [2.908, 1.898, 20.567], [6.406, 9.94, 20.215], [6.395, 8.865, 24.191], [4.648, 3.291, 22.371], [6.4, 6.056, 24.134], [4.649, 4.762, 23.762], [1.338, 6.094, 20.045], [10.002, 0.839, 18.549], [9.902, 6.056, 24.138], [2.899, 6.057, 24.136], [2.9, 8.867, 24.189], [8.16, 0.759, 22.179], [1.151, 6.009, 22.179], [9.901, 0.805, 24.136], [9.84, 8.233, 18.255], [8.098, 9.566, 18.397], [8.149, 3.288, 22.376], [4.359, 1.871, 18.472], [-0.121, 6.542, 17.104], [5.29, 5.928, 15.854], [1.148, 8.538, 22.378], [10.014, 9.637, 20.206], [1.104, 6.329, 15.677], [2.897, 7.427, 22.664], [6.396, 7.426, 22.665], [1.149, 10.012, 23.764], [3.103, 10.105, 16.478], [4.622, 7.19, 18.336], [9.728, 3.037, 16.915], [4.654, 0.764, 22.178], [9.901, 3.615, 24.186], [8.149, 10.011, 23.764], [6.397, 3.616, 24.188], [1.152, 3.288, 22.374], [1.151, 4.761, 23.763], [8.349, 10.876, 19.934], [2.901, 3.616, 24.188], [8.021, 7.053, 18.487], [2.901, 8.689, 18.115], [6.398, 2.178, 22.663], [8.905, 4.192, 19.379], [6.13, 1.989, 20.469], [8.152, 4.761, 23.763], [4.619, 0.536, 20.074], [6.316, 7.217, 20.477], [4.515, 5.899, 20.082], [9.9, 2.175, 22.662], [4.65, 6.012, 22.177], [2.757, 9.982, 19.696], [2.65, 5.6, 18.511], [6.283, 4.732, 19.999], [4.631, 0.885, 16.623], [4.6, 4.36, 18.116], [7.772, 6.147, 16.351], [0.916, 8.192, 14.733], [7.654, 9.489, 15.747], [3.915, 5.728, 16.913], [6.512, 8.335, 16.607], [8.033, 2.027, 18.676], [7.954, 2.661, 16.281], [3.027, 7.221, 20.605], [1.43, 9.811, 15.377], [0.234, 4.86, 14.564], [2.643, 4.85, 16.0], [6.185, 2.03, 16.898], [1.254, 7.803, 18.961], [10.026, 2.782, 18.744], [9.887, 6.797, 20.39], [7.513, 8.987, 14.108], [3.74, 1.976, 15.662], [0.807, 4.147, 19.3], [7.327, 4.122, 17.236], [2.869, 7.313, 16.444], [5.33, 7.933, 14.499], [0.233, 0.468, 15.1], [5.693, 10.472, 15.516]]}, "run_times": ["melt and quench of 2 cells with the learned potential PET-MAD, 64 runs (171 atoms): 2,325 to 6,696 s each on 4 vCPUs (AMD EPYC, Intel Xeon).", "r²SCAN relaxation, 127 runs (171 atoms): 141 to 1,203 s each on 16 vCPUs (AMD EPYC, Intel Xeon).", "HSE06 single point, 4 runs (171 atoms): 728 to 1,085 s each on 16 vCPUs (AMD EPYC, Intel Xeon)."]}